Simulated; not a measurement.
{"formula": "Mg2Pb", "space_group": "Fm-3m", "property": "relaxed structure and ground state", "method": {"name": "AM05", "program": "VASP 6.6.1", "in_general": "The crystal is relaxed with density functional theory in VASP, a plane-wave PAW code, using AM05, a GGA functional, with spin. DFT starts from a learned potential's guess (PET-MAD or PET-OMat) where that lies near the starting structure, and from the starting structure too where the guess goes far. A few collinear magnetic orders are tried wherever a moment survives, and the relaxation keeps the starting symmetry unless such an order lowers it. All this is at 0 K, for perfectly ordered crystals, without zero-point energy, spin–orbit coupling, a Hubbard U or long-range dispersion forces. VASP gives the energies, forces and stresses, and our own optimiser moves the atoms and the cell, with the stress corrected for the finite cutoff."}, "structure": {"cell": {"a": 6.85}, "sites": [["Mg", "8c", 0.25, 0.25, 0.25], ["Pb", "4a", 0, 0, 0]], "relaxed_in": "AM05", "starting_structure": "a measured one from the Crystallography Open Database", "before_relaxation": {"space_group": "Fm-3m", "cell": {"a": 6.815}, "sites": [["Mg", "8c", 0.25, 0.25, 0.25], ["Pb", "4a", 0, 0, 0]]}}, "values": {"volume_Å3_per_atom": 26.79, "density_g_per_cm3": 5.29, "formation_energy_eV_per_atom": -0.036, "band_gap_eV": 0.0, "magnetic_order": "none"}, "measured": ["Measured at an unlisted temperature: a = 6.815 Å (Fässler and Kronseder, Zeitschrift für Kristallographie - New Crystal Structures 214, 438, 1999; COD 8101623). The relaxed volume is 1.6% larger."], "notes_on_the_results": {"notes": ["Relaxed Mg₂Pb: space group Fm-3m, 3 atoms in the primitive cell, 26.79 Å³ per atom, 5.29 g/cm³", "Neighbours: Mg has 4 Pb at 2.97 Å and 6 Mg at 3.43 Å. Pb has 8 Mg at 2.97 Å [cube].", "Formation energy: −0.036 eV per atom, from hcp Mg (space group P6_3/mmc) and fcc Pb (space group Fm-3m).", "Magnetism: no moments survive from a start with parallel spins.", "Band gap (AM05): none, as the valence and conduction bands overlap, by at least 0.12 eV. The density of states at the Fermi level, averaged over about 0.1 eV, is 0.09 per eV per atom."]}, "run_times": {"this_calculation": ["VASP, AM05 single point (3 atoms, 4×4×4 k-mesh, spin-polarised, light settings): 14 s on 16 vCPUs (AMD EPYC).", "The learned potential PET-OMat, finite-difference Hessian to precondition DFT's relaxation, 2 runs (3 atoms): 8 s each on 4 vCPUs (AMD EPYC).", "VASP, AM05 relaxation, 2 runs (3 atoms, 3 steps): 31 s (6×6×6 k-mesh) and 59 s (11×11×11 k-mesh) on 16 vCPUs (AMD EPYC).", "VASP, AM05 single point with band energies (3 atoms, 8×8×8 k-mesh, bands at 260 k-points): 46 s on 16 vCPUs (AMD EPYC).", "Together these used 41 vCPU-minutes."]}}